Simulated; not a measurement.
{"formula": "BiMgTeO6", "space_group": "P-31c", "property": "Seebeck coefficient against doping and temperature", "of": {"carriers": "holes"}, "method": {"name": "Boltzmann equation at a constant relaxation time, on HSE06's bands with spin–orbit coupling, as our own script fitted them to its levels and r²SCAN's", "program": "The DFT code and BoltzTraP2 26.3.1", "known_error": "In our tests on five undoped semimetals at 300 K, it had the wrong sign in two, and missed the measured coefficients by 8 to 79 μV/K, while it gave another, Fe₂VAl, a false gap of about 1 eV. In later tests with the DFT code on ScAs and WSi₂, whose bands overlap by over 1 eV, it had the right signs, and missed their small coefficients by up to 7 μV/K. Our only test on a doped crystal whose bands overlap by over 0.1 eV in r²SCAN was Cu₃SbSe₄, which is really a semiconductor, and there it missed measured coefficients by up to 370 μV/K."}, "notes": ["BoltzTraP2 interpolated the bands from 683 k-points that symmetry leaves distinct, and misses further points near the edges by about 12 meV.", "Each mass is that of one parabolic band with as many holes and the same conductivity or Seebeck coefficient. Those are of the holes alone, and count the undoped crystal's own among them.", "The values without an axis are for grains of all orientations side by side.", "While one sign of carrier conducts, the coefficient depends on how the relaxation time changes with energy, and not on its length. The second set of values has scattering in proportion to the density of states, which in doped crystals missed measurements by more, nearly always falling short, and sometimes had the wrong sign. Among undoped semimetals it had the measured sign in CoSi, NbP, NbAs, TaAs and ScAs, but on r²SCAN's bands not in Fe₂VAl.", "Doping only moves the Fermi level in the static crystal's bands, which is crude at 10²¹ per cm³. Phonon drag and polarons are left out, and whether the crystal can be so doped or so heated isn't calculated.", "The remaining notes are on the crystal's structure and ground state.", "By the formula's charges, its Bi or Te has a partly filled s shell, so in the real crystal those ions may split into two valences and open a gap. In our tests BaBiO₃, SrBiO₃ and BiO₂ were metals with one Bi site, but had gaps in lower forms with two."], "caution": "Some of these results are doubtful; see the notes after them.", "structure": {"cell": {"a": 5.231, "c": 9.376}, "sites": [["Bi", "2b", 0, 0, 0], ["Mg", "2c", "1/3", "2/3", 0.25], ["Te", "2d", "2/3", "1/3", 0.25], ["O", "12i", 0.0186, 0.3667, 0.6368]], "relaxed_in": "r²SCAN", "starting_structure": "a calculated one from the Alexandria database"}, "values": {"net_doping_per_cm3": [1e+18, 1e+19, 1e+20, 1e+21], "seebeck_coefficient_microvolt_per_K": {"300 K": [6, 6, 9, 26], "600 K": [6, 6, 7, 20], "900 K": [9, 9, 10, 14]}, "seebeck_coefficient_with_scattering_by_density_of_states_microvolt_per_K": {"300 K": [2, 2, 6, 27], "600 K": [8, 8, 10, 28], "900 K": [19, 19, 20, 30]}, "seebeck_coefficient_by_axis_microvolt_per_K": {"a": {"300 K": [-2, -2, 3, 34], "600 K": [2, 2, 5, 23], "900 K": [8, 8, 9, 15]}, "c": {"300 K": [14, 14, 15, 17], "600 K": [10, 10, 11, 16], "900 K": [11, 11, 11, 12]}}, "conductivity_over_relaxation_time_1e18_per_ohm_m_s": {"300 K": [110, 110, 110, 130], "600 K": [130, 130, 130, 140], "900 K": [140, 140, 140, 140]}, "conductivity_over_relaxation_time_by_axis_1e18_per_ohm_m_s": {"a": {"300 K": [84, 84, 84, 100], "600 K": [100, 100, 100, 110], "900 K": [110, 110, 110, 120]}, "c": {"300 K": [170, 170, 170, 190], "600 K": [180, 180, 180, 200], "900 K": [190, 190, 190, 200]}}, "undoped_seebeck_coefficient_microvolt_per_K": {"300 K": 6, "600 K": 6, "900 K": 9}, "undoped_seebeck_coefficient_with_scattering_by_density_of_states_microvolt_per_K": {"300 K": 2, "600 K": 8, "900 K": 19}, "undoped_seebeck_coefficient_by_axis_microvolt_per_K": {"a": {"300 K": -2, "600 K": 2, "900 K": 8}, "c": {"300 K": 14, "600 K": 10, "900 K": 11}}, "undoped_conductivity_over_relaxation_time_1e18_per_ohm_m_s": {"300 K": 110, "600 K": 130, "900 K": 140}, "undoped_conductivity_over_relaxation_time_by_axis_1e18_per_ohm_m_s": {"a": {"300 K": 84, "600 K": 100, "900 K": 110}, "c": {"300 K": 170, "600 K": 180, "900 K": 190}}, "undoped_carriers_of_each_sign_per_cm3": {"300 K": 4.6e+20, "600 K": 7e+20, "900 K": 9.6e+20}, "fermi_level_below_the_valence_band_top_eV": {"300 K": [0.06, 0.06, 0.07, 0.12], "600 K": [0.06, 0.06, 0.06, 0.12], "900 K": [0.06, 0.06, 0.07, 0.12]}, "conductivity_mass_in_electron_masses": {"300 K": [0.25, 0.25, 0.26, 0.31], "600 K": [0.33, 0.33, 0.33, 0.38], "900 K": [0.41, 0.41, 0.41, 0.46]}, "seebeck_mass_in_electron_masses": {"300 K": [2.6, 2.6, 2.6, 2.2], "600 K": [2.1, 2.1, 2.1, 1.8], "900 K": [1.7, 1.7, 1.7, 1.4]}, "highest_power_factor_over_relaxation_time_1e10_W_per_m_K2_s": {"300 K": 8.7, "600 K": 5.5, "900 K": 2.7}, "doping_at_that_power_factor_per_cm3": {"300 K": 1e+21, "600 K": 1e+21, "900 K": 1e+21}, "seebeck_coefficient_at_that_power_factor_microvolt_per_K": {"300 K": 26, "600 K": 20, "900 K": 14}, "overlap_of_these_bands_eV": 0.37}, "ground_state": {"method": "r²SCAN", "program": "dft", "energy_above_hull_meV_per_atom": 57, "magnetic_order": "none"}, "notes_on_the_results": {"notes": ["The bands are r²SCAN's, corrected by a fit to HSE06's own levels at 38 k-points. Near the edges the fit misses a point that is left out of it by about 3 meV, on average.", "The bands have an overlap of 0.37 eV, against an overlap of 0.30 eV in r²SCAN with spin–orbit coupling. A narrow gap or an overlap can change much with the method, and these results with it.", "Within 0.3 eV of their top, the valence bands have maxima at a point near k = (0.5, −0.11, 0.19) (6 valleys) and at a point near k = (0.31, 0, 0.5) (6 valleys, 0.04 eV lower). Here k is in the reciprocal axes of the conventional cell. Valleys with a barrier of under 15 meV between them count as one.", "If the real crystal has a gap, even HSE06 may leave it too narrow or closed, since the structure was relaxed without one, which can move the bonds that set it.", "The undoped crystal's own electrons and holes change the coefficient by 10 μV/K or more up to 10²¹ per cm³ at 300 K, up to 10²¹ at 600 K and up to 10²¹ at 900 K, and the second set's often at heavier doping and lower temperature too. Those values hang on the overlap, and on giving electrons and holes the same relaxation time.", "The undoped values hang on the overlap, and the coefficient above all on the assumption that electrons and holes have the same relaxation time.", "The highest power factor is sought among the dopings of 10¹⁷ to 10²¹ per cm³ that give the coefficient the carriers' own sign, and leave the Fermi level within 0.5 eV of the overlap. At 300, 600 and 900 K it is still rising at one of those limits. At 300, 600 and 900 K its coefficient is under 100 μV/K in size, so the carriers' own conduction of heat would leave a poor thermoelectric."]}, "run_times": {"this_property": ["r²SCAN+SOC single point with band energies, 11 runs (18 atoms, 320 k-points): from 35 s (bands at 8 k-points) to 87 s (bands at 87 k-points) on 16 vCPUs (Intel Xeon), summing to 11 min.", "Gaussian-process model of a hybrid's correction to the bands, 3 runs: 2 s each on 4 vCPUs (AMD EPYC), summing to 6 s.", "HSE06+SOC single point with band energies, 4 runs (18 atoms, 32 k-points, light settings): from 2.5 min (bands at 6 k-points) to 4.3 min (bands at 9 k-points) on 32 vCPUs (Intel Xeon), summing to 13 min.", "BoltzTraP2, band interpolation and Boltzmann transport (18 atoms, 3 bands, 683 irreducible k-points): 17 s on 4 vCPUs (AMD EPYC).", "BoltzTraP2, band interpolation and search for valleys (18 atoms, 3 bands, 683 irreducible k-points): 16 s on 4 vCPUs (AMD EPYC).", "Together these used 9.8 vCPU-hours."]}}